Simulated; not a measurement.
{"formula": "Li2SrHfCl8", "space_group": "P-1", "property": "band gap", "method": {"name": "HSE06, without phonons or spin–orbit coupling, but for the values that name the coupling", "program": "dft"}, "notes": ["The change that spin–orbit coupling makes to the gap is from HSE06 made self-consistent with it.", "Coordinates of k are in the reciprocal axes of the conventional cell."], "structure": {"cell": {"a": 6.265, "b": 6.482, "c": 8.243, "alpha": 69.81, "beta": 89.68, "gamma": 80.14}, "sites": [["Li", "2i", 0.4675, 0.347, 0.1855], ["Sr", "1a", 0, 0, 0], ["Hf", "1b", 0, 0, 0.5], ["Cl", "2i", 0.1306, 0.2206, 0.6529], ["Cl", "2i", 0.0973, 0.2607, 0.2172], ["Cl", "2i", 0.3558, 0.7666, 0.5371], ["Cl", "2i", 0.4194, 0.733, 0.0598]], "relaxed_in": "r²SCAN+rVV10", "starting_structure": "a calculated one from the Alexandria database"}, "values": {"band_gap_eV": 4.95, "gap_type": "indirect", "valence_top_at": "Γ", "conduction_bottom_at": "zone-boundary point k = (0, 0.5, 0)", "least_direct_gap_eV": 5.14, "least_direct_gap_at": "Γ", "band_gap_with_spin_orbit_eV": 4.93, "least_direct_gap_with_spin_orbit_eV": 5.1}, "ground_state": {"method": "r²SCAN+rVV10", "program": "dft", "energy_above_hull_meV_per_atom": 65, "band_gap_eV": 4.03, "band_gap_with_spin_orbit_eV": 3.99, "magnetic_order": "none"}, "notes_on_the_results": {"on_the_method": {"known_error": "In our tests on ten ionic halides to which it gave 4 to 6 eV, HSE06 was 1.1 to 2.6 eV narrower than the measured band gap."}}, "run_times": {"this_property": ["HSE06 single point with band energies, 2 runs (12 atoms): 11 s (12 k-points, bands at 1 k-point) and 20 s (18 k-points, bands at 7 k-points) on 16 vCPUs (Intel Xeon).", "HSE06+SOC single point with band energies (12 atoms, 12 k-points, bands at 1 k-point): 89 s on 16 vCPUs (Intel Xeon).", "Together these used 32 vCPU-minutes."]}}